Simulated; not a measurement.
{"formula": "Ag3SbS4", "space_group": "Pmn2_1", "property": "orbital make-up of the electronic states", "method": {"name": "r²SCAN, with Löwdin's projections of the states", "program": "our DFT code", "known_error": "In our tests on 61 crystals, our DFT code and VASP agreed within 0.05 eV on a centre and 1 point on a share nine times in ten, but another choice of orbitals often changes a share by 10 to 60% of itself, and typically moves a centre by 0.1 eV, or by 0.3 for an early metal's d and 0.7 for a metal's p."}, "notes": ["Our DFT code projects the states on free atoms' orbitals, made orthogonal by Löwdin's method, and our own script averages over energy, so counts and shares are approximate.", "A shell's centre is the mean energy of the middle 80% of its filled states, over all its element's atoms, and its marks are the means around their 10% and 90% points. Its count includes its share of the bonds, so a formally empty shell has one too.", "Energies are from the valence-band top, and states are counted down to −12 eV, or −17 for Sb 5s, Sb 5p and S 3p. A shell may have gaps between its marks, so its centre is a mean and needn't be a level. Weight in a distant band can pull a mark far out, and the centre too.", "The shares of the highest filled and the lowest empty state are means over any states that are degenerate with them. Those within 0.3 eV can differ, since a flatter band nearby can outweigh that state.", "These states are calculated without spin–orbit coupling, which would split Sb 5p.", "The remaining notes are on the crystal's structure and ground state.", "r²SCAN puts Cu's and Ag's filled d levels too high, so such a compound's gap is typically 0.6 to 1.1 eV too narrow, and can close."], "caution": "Some of these results are doubtful; see the notes after them.", "values": {"filled_shells": {"Ag 4d": {"electrons_per_atom": 9.8, "centre_eV": -3.13, "lower_mark_eV": -4.4, "upper_mark_eV": -1.3}, "Sb 5s": {"electrons_per_atom": 1.4, "centre_eV": -11.11, "lower_mark_eV": -14.7, "upper_mark_eV": -7.2}, "Sb 5p": {"electrons_per_atom": 2.5, "centre_eV": null, "lower_mark_eV": null, "upper_mark_eV": -2.1}, "S 3p": {"electrons_per_atom": 4.8, "centre_eV": -3.14, "lower_mark_eV": -5.6, "upper_mark_eV": -0.6}}, "shares_within_0.3_eV_of_the_valence_band_top_percent": {"S 3p": 64, "Ag 4d": 32, "Sb 5p": 1, "the rest": 3}, "shares_within_0.3_eV_of_the_conduction_band_bottom_percent": {"S 3p": 38, "Sb 5s": 16, "Ag 4d": 5, "the rest": 41}, "shares_of_the_highest_filled_state_percent": {"S 3p": 66, "Ag 4d": 31, "Sb 5p": 1, "the rest": 2}, "shares_of_the_lowest_empty_state_percent": {"S 3p": 29, "Sb 5s": 17, "Ag 4d": 2, "the rest": 52}}, "structure": {"cell": {"a": 8.063, "b": 7.106, "c": 6.762}, "sites": [["Ag", "2a", 0, 0.1532, 0], ["Ag", "4b", 0.2424, 0.3209, 0.4792], ["Sb", "2a", 0, 0.8233, 0.4928], ["S", "2a", 0, 0.1339, 0.6206], ["S", "2a", 0, 0.8206, 0.1428], ["S", "4b", 0.2404, 0.6618, 0.6065]], "relaxed_in": "r²SCAN", "starting_structure": "a calculated one from the Open Quantum Materials Database"}, "ground_state": {"method": "r²SCAN", "program": "our DFT code", "energy_above_hull_meV_per_atom": 9, "magnetic_order": "none"}, "notes_on_the_results": {"notes": ["Part of Sb 5p lies far down, among the s bands, which pull its lower mark down to −13.2 eV, and can pull its centre too, which comes out at −6.42 eV, so neither is given as a value.", "At the conduction-band bottom the band is so light that few k-points lie near it, so the shares within 0.3 eV of it may be off by 10 points.", "The rest of the states lies in shells that aren't named, such as most elements' outer s, or in no orbital, as between the atoms. At the conduction-band bottom it is so large that the named shells are a poor description. Most metals' empty p shells aren't projected on, so their neighbours' counts and shares take in part of that weight."]}, "run_times": {"this_property": ["Our DFT code, r²SCAN single point with density of states (16 atoms, 80 k-points, 448-point k-mesh for the density of states): 63 s on 16 vCPUs (AMD EPYC)."]}}